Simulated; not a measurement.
{"formula": "CaBi4O9", "space_group": "P2/c", "property": "doping limits", "method": {"name": "r²SCAN supercells of the charged native defects, at one k-point, corrected for their size, and set against HSE06's band edges", "program": "VASP 6.6.1, with our DFT code for the band edges and the permittivity, and pydefect 0.10.1 for the correction", "known_error": "Where two crystals' limits differed by 0.75 eV or more, the one with the lower value had reached the higher measured carrier density in 26 of 26 p-type pairs, mostly against three oxides, and 36 of 47 n-type ones, and in wide gaps the limits can be too hopeful by 0.7 eV or more."}, "notes": ["A limit is the Fermi level at which the first of these native defects costs nothing, and says nothing of whether a dopant dissolves or is shallow.", "The remaining notes are on the crystal's structure and ground state.", "The gap in r²SCAN is typically 20 to 30% too narrow, by our tests."], "values": {"host_band_gap_eV": 2.19, "p_type_limit_above_valence_band_eV": 1.05, "n_type_limit_below_conduction_band_eV": null, "growth_for_these_limits": "the only one that competing phases leave"}, "structure": {"cell": {"a": 8.248, "b": 5.712, "c": 11.406, "beta": 129.98}, "sites": [["Ca", "2e", 0, 0.2399, 0.25], ["Bi", "4g", 0.202, 0.2992, 0.0497], ["Bi", "4g", 0.3882, 0.2491, 0.8541], ["O", "2f", 0.5, 0.4274, 0.25], ["O", "4g", 0.1062, 0.4219, 0.6372], ["O", "4g", 0.1792, 0.0747, 0.1744], ["O", "4g", 0.2694, 0.047, 0.9523], ["O", "4g", 0.2896, 0.4846, 0.4449]], "relaxed_in": "r²SCAN", "starting_structure": "a calculated one from the Materials Project"}, "ground_state": {"method": "r²SCAN", "program": "our DFT code", "energy_above_hull_meV_per_atom": 26, "magnetic_order": "none"}, "notes_on_the_results": {"notes": ["The limits are from vacancies of Ca, Bi and O; interstitial Ca, Bi and O; the antisites Ca on Bi, Ca on O, Bi on Ca, Bi on O, O on Ca and O on Bi. Of the sites of O, only three were calculated. Net charges are in brackets, with any spin. The elements' usual charges are no guide here, so each is taken with its electrons paired at growing charges of both signs, up to one that is too great for it, and beyond 4 only as far as its ions' full charges lead. One that involves only Ca keeps its usual charge, though. Unpaired electrons are tried where one of those states has a level for them. A listed state needn't be the defect's stable one anywhere in the gap, and at a high charge may include carriers that the host traps beside it. A defect that rebuilds its bonds in a way that wasn't calculated may cost less, which would make a limit too hopeful. The supercell has 56 atoms, and its images lie 10.0 Å apart. There, at one mean-value k-point, away from Γ, VASP relaxed 228 defect structures with PBEsol, and then, with r²SCAN, each defect's best at each charge that it held. A relaxation stops, often at its first step in the second functional, once it is predicted to gain under 4 meV more in the first or 8 meV in the second, and that gain is counted. One that runs out of steps may have up to 50 meV left. The size correction (after Kumagai and Oba) uses a static permittivity of 21 to 30 by axis.", "Aligned by the mean electrostatic potential, HSE06's valence-band top lies 0.52 eV below r²SCAN's, and its conduction-band bottom 0.26 eV above r²SCAN's, whose gap is 1.41 eV with the supercell's settings. These values leave out spin–orbit coupling, which narrows the ground state's gap by 0.05 eV. The chemical potentials are bounded by the crystal's competing phases, calculated in our DFT code with r²SCAN at 0 K, and by O₂ at 1000 K and 1 bar, with free energies from CODATA and the NIST-JANAF tables. Any lower form of its own formula is ignored. These energies put the crystal 26 meV per atom above its competing phases of other formulas, which is within the functional's error, so it is taken as level with them, which narrows the chemical potentials' range or fixes them.", "p-type limit: 1.05 eV, counted from the valence-band top into the gap. With the Fermi level there, Bi on Ca (+) costs nothing. This is with chemical potentials, counted from the elements at 0 K, of −6.87 eV for Ca, −3.22 eV for Bi and −0.04 eV for O, in equilibrium with solid Bi₄O₇ from the Materials Project, solid BiO₂ from the Materials Project and solid Ca₂Bi₂O₇ (structure by analogy). By these energies the crystal can't form from O₂ at 1000 K and 1 bar (−1.10 eV for O). The limit depends on how stable solid Ca₂Bi₂O₇ really is, for which only a predicted structure was used.", "In that growth, with the Fermi level at the valence-band top, the formation energies, in the order in which the donors would pin it, are −1.05 eV for Bi on Ca (+), −1.69 eV for Bi on Ca (2+, spin 1/2), −2.46 eV for Bi on Ca (3+), −1.57 eV for the O vacancy (2+), −1.71 eV for Bi on O (5+), −1.27 eV for Ca on O (4+), −1.01 eV for Ca on O (5+, spin 1/2), −0.95 eV for Bi on O (7+), −0.15 eV for interstitial O (2+), −0.24 eV for interstitial O (4+), 0.17 eV for Bi on O (4+, spin 1/2), 0.23 eV for Ca on O (3+, spin 1/2), 0.65 eV for interstitial Bi (3+), 0.84 eV for interstitial O (3+, spin 1/2), 1.56 eV for interstitial Bi (5+), 1.27 eV for interstitial Bi (4+, spin 1/2), 1.03 eV for interstitial Ca (2+), 1.69 eV for O on Ca (3+, spin 3/2), 1.38 eV for Ca on O (2+), 0.77 eV for interstitial O (+, spin 1/2), 1.80 eV for O on Ca (2+), 2.41 eV for O on Ca (+, spin 1/2), 2.62 eV for interstitial Bi (+), 4.34 eV for Bi on O (+) and 5.86 eV for O on Bi (+). Where a defect costs more at a greater charge, by these energies it never takes that charge with the Fermi level in the gap. For the Bi vacancy (+), a lower form of interstitial Bi (+), a lower form of interstitial O (4+), a lower form of Ca on O (2+), a lower form of Bi on O (+), Bi on O (3+), a lower form of Bi on O (7+), Bi on O (2+), a lower form of Bi on O (4+, spin 1/2), a lower form of O on Bi (+) and O on Bi (3+) there is only a rough estimate from PBEsol, by which each would pin the Fermi level later. Bi on Ca (+) has 8 O at 2.35 to 2.76 Å, where Ca had 8 O at 2.34 to 2.76 Å.", "n-type limit: not settled, since the whole cell rearranged around the O vacancy (4−), which might pin first. The structures that did settle put it at 0.72 eV or more, counted from the conduction-band bottom into the gap. With the Fermi level at that value, Ca on Bi (−) costs nothing. This is in the same growth. The limit depends on how stable solid Ca₂Bi₂O₇ really is, for which only a predicted structure was used.", "In that growth, with the Fermi level at the conduction-band bottom, the formation energies, in the order in which the acceptors would pin it, are −0.72 eV for Ca on Bi (−), −1.83 eV for Ca on Bi (3−), −1.64 eV for Bi on Ca (3−), −1.73 eV for interstitial O (4−), −0.79 eV for Bi on Ca (2−, spin 1/2), −0.90 eV for interstitial O (3−, spin 1/2), −0.56 eV for the O vacancy (2−), −1.21 eV for the Bi vacancy (5−), −0.21 eV for Bi on Ca (−), −0.40 eV for interstitial O (2−), −0.73 eV for O on Bi (5−), −0.73 eV for O on Bi (7−), −0.28 eV for O on Ca (3−, spin 1/2), −0.17 eV for the Bi vacancy (3−), 0.33 eV for O on Ca (4−), 0.79 eV for O on Bi (3−), 0.65 eV for the Ca vacancy (2−), 1.05 eV for O on Ca (2−), 1.11 eV for O on Bi (2−, spin 1/2), 1.50 eV for the Bi vacancy (2−, spin 1/2), 1.38 eV for interstitial O (−, spin 1/2), 2.07 eV for the Bi vacancy (−), 2.21 eV for O on Bi (−), 3.95 eV for interstitial Bi (−) and 5.33 eV for Bi on O (−). Where a defect costs more at a greater charge, by these energies it never takes that charge with the Fermi level in the gap. For a lower form of interstitial Bi (−), interstitial Bi (3−), Ca on O (2−), Ca on O (4−), a lower form of Bi on O (−), Bi on O (3−), a lower form of O on Ca (4−), a lower form of O on Bi (7−), O on Bi (6−) and O on Bi (8−) there is only a rough estimate from PBEsol, by which each would pin the Fermi level later. Ca on Bi (−) has 7 O at 2.33 to 2.58 Å, where Bi had 7 O at 2.23 to 2.77 Å.", "The Bi vacancy (3+), the O vacancy (4+), the O vacancy (3+), interstitial O (5+), Ca on Bi (+), Bi on O (6+) and O on Ca (4+) are left out, since each doesn't hold that charge here, and takes electrons from the valence band or from distant atoms. The Bi vacancy (4−), the O vacancy (3−), Ca on Bi (2−) and O on Bi (4−) are left out, since each doesn't hold that charge here, and gives electrons to the conduction band or to distant atoms. Whether a defect holds a charge was tested only in PBEsol or r²SCAN, so a state that is left out might be held with the Fermi level between r²SCAN's band edge and HSE06's. A hole or an electron in a wide orbital that is made of a band's own states is taken to move with that band's edge from r²SCAN to HSE06. The formation energies above include that change, which is 1.05 eV for interstitial Bi (5+), 0.52 eV for interstitial Bi (4+, spin 1/2), 0.52 eV for interstitial O (3+, spin 1/2), 0.52 eV for Ca on O (5+, spin 1/2), 0.52 eV for O on Ca (3+, spin 3/2), 2.10 eV for O on Bi (+), 0.52 eV for the Bi vacancy (2−, spin 1/2) and 0.52 eV for interstitial O (−, spin 1/2)."]}, "run_times": {"this_property": ["Our DFT code, r²SCAN single point (28 atoms, 24 k-points): 11 s on 4 vCPUs (Intel Xeon 6975P-C).", "Our DFT code, HSE06 single point with band energies (28 atoms, 48 k-points, bands at 2 k-points): 2.9 min on 32 vCPUs (AMD EPYC).", "Our DFT code, r²SCAN single point with band energies (28 atoms, 48 k-points, bands at 4 k-points): 22 s on 4 vCPUs (AMD EPYC 9R14).", "Our DFT code, r²SCAN DFPT Γ-point phonons, permittivity and Born charges with their ground state (28 atoms, 48 k-points, further k-points of its own for the field's response): 8 s on one H100 GPU.", "pydefect, finite-size charge corrections, 283 runs: 2 to 4 s each on 4 vCPUs, summing to 11 min.", "Its runs, timed or not, include those on the perfect crystal, and any on an element, but not those behind its hull of competing phases."]}}